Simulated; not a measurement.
{"material": "amorphous SiO₂/largely crystalline HfO₂ with an oxide layer of 75% V and 25% Sr", "family": "dipole layers between amorphous silica and largely crystalline hafnia", "design": {"dopant": "V", "codopant": "Sr", "share": 25}, "added_cations_1e14_per_cm2": {"Sr": 1.81, "V": 5.44}, "method": "Learned potentials made this structure. NEP89 quenched the two films, and PET-MAD relaxed them, and then, with every mass set to 25 u, melted the middle of the stack at 5000 K, held it at 3200 K for 4.5 ps, cooled it to 1400 K in 9 ps and then to 100 K, and relaxed it. r²SCAN at 500 eV (PAW, Γ point, dipole correction) then relaxed it for up to 12 steps, towards 0.12 eV/Å. Atoms tagged 0 stayed where the potentials put them, and those tagged 2 moved as one body. The undoped stacks' and crystalline oxides' values were calculated beforehand in the DFT code, with the same PAW files. A threshold shift is the vacuum step of a blank, which is the same stack with a layer of HfO₂, less this stack's.", "check_against_measurements": "This method missed its check: for six elements, differences between mean shifts were 0.32 V off, where 0.25 was allowed and predicting no change gives 0.44. That supports a large change's direction, and not its size. The other quantities are unchecked. Measured with Sr alone, in other stacks: the most negative of five caps of unknown dose (Kirsch et al., Applied Physics Letters, 2008), whose shifts were 0.25 to 0.6 V in size (Sivasubramani et al., VLSI Symposium 2007). No measured shift was compared for V.", "limits": "There is no silicon channel, gate metal or fixed charge, and the layer was put at the interface by hand. The potentials have no explicit long-range electrostatics. PET-MAD's energies favour large dipoles more than r²SCAN's do, so it probably exaggerates differences between layers. The slab's free faces can set its gap. The melt's height is fixed by an assumed volume for each oxide, which the added thickness mostly repeats.", "note": "This is one small glass. Its step scatters from glass to glass by 0.6 to 1.2 V, depending on the layer, so only the mean of many is a prediction. A state's shares are as the DFT code divides it among the atoms, and another division would give other shares.", "zero_of_the_shifts": "The blank only adds HfO₂ to HfO₂, which should shift nothing, yet its vacuum step lies 0.26 ± 0.05 V from that of the stack with no layer, for an unknown cause. So the zero of these shifts is unsure by about that much, and those from the blank were mostly more negative than the measured ones.", "threshold_shift_of_all_cells_V": {"mean": -0.378, "standard_error": 0.071, "cells": 126, "mean_from_the_stack_with_no_layer": -0.111}, "r2SCAN": {"vacuum_step_hafnia_less_silica_eV": -2.084, "slab_gap_eV": 1.782, "highest_filled_state_shares": {"O": 0.95, "Si": 0.04, "Hf": 0.0, "V": 0.0, "Sr": 0.01}, "lowest_empty_state_shares": {"O": 0.24, "Si": 0.01, "Hf": 0.01, "V": 0.75, "Sr": 0.0}, "threshold_shift_V": 0.466, "largest_force_left_eV_per_angstrom": 0.074, "dopants": {"Sr": {"effective_coordination_number": 5.87, "oxygen_bond_angstrom": 2.572, "share_of_its_oxygens_on_Si": 0.23, "share_of_its_oxygens_on_Hf": 0.38}, "V": {"effective_coordination_number": 4.01, "oxygen_bond_angstrom": 1.731, "share_of_its_oxygens_on_Si": 0.14, "share_of_its_oxygens_on_Hf": 0.55}}, "Si_O_Si_bridges": 46, "oxygens_on_one_Si": 4, "O_O_bonds": 0}, "structure_from_the_learned_potentials": {"cell_angstrom": [10.5, 10.5, 30.0], "elements": "O O O O Si O Si O O O O O Si O O Si Si Si O Si Si O O O Si O Si O O Si O O O Si O O O O O Si Si O O Si O O O O O Si Si O O O O O O Si Si O Si O O O Si Si O O Si O O Si O O Hf Hf O O O O O O O O O Hf Hf O Hf O Hf Hf Hf Hf O O Hf O Hf O O O O O O O O Hf Hf O Hf Hf Hf O O O Hf O O O O O O Hf O Hf O O O O O O Hf Hf O O O Hf O O O O Hf Hf O O O O O V O O Sr O Sr V O V V O O V O O O V O O O", "tags": "1011000011011110101110010000111011011111000100010111010000001110010100101121121211222112121112222122121112122222112222212112111112122121111222121111111111111111111111111", "positions_angstrom": [[4.846, 6.603, 10.566], [8.443, 6.073, 7.884], [5.785, 3.365, 11.574], [5.434, 10.394, 12.192], [9.724, 2.888, 8.365], [2.887, 0.908, 8.069], [4.263, 3.494, 7.037], [10.034, 6.24, 5.874], [0.916, 9.472, 10.025], [3.074, 9.378, 11.688], [4.219, 4.968, 6.37], [9.708, 6.491, 10.396], [3.56, 1.77, 9.33], [2.844, 4.921, 10.324], [1.05, 5.532, 12.145], [7.697, 0.242, 5.895], [1.516, 1.971, 11.831], [8.454, 5.959, 6.25], [7.56, 1.169, 11.385], [2.468, 4.817, 11.899], [5.065, 6.393, 12.167], [3.634, 6.554, 8.232], [2.22, 6.694, 6.068], [10.39, 1.926, 11.712], [1.938, 1.7, 6.983], [7.77, 4.581, 5.66], [6.352, 8.117, 6.154], [4.83, 7.526, 6.01], [7.492, 5.031, 9.975], [6.154, 0.494, 10.839], [8.411, 3.593, 11.806], [3.028, 2.708, 6.281], [8.92, 8.827, 9.082], [8.908, 5.515, 9.336], [8.655, 2.882, 7.177], [9.074, 2.021, 9.554], [3.684, 9.728, 14.184], [3.774, 5.458, 12.701], [2.365, 1.756, 10.462], [8.855, 2.158, 11.158], [7.491, 9.409, 8.538], [9.236, 10.458, 5.451], [0.541, 7.594, 7.968], [1.801, 8.63, 11.075], [6.641, 9.567, 5.422], [3.904, 3.24, 8.629], [10.012, 4.357, 9.0], [6.646, 9.803, 9.853], [6.643, 8.289, 7.737], [3.457, 6.329, 9.784], [6.987, 4.365, 11.39], [10.14, 2.513, 15.843], [7.672, 0.173, 7.529], [0.689, 8.071, 12.101], [0.144, 10.117, 7.736], [0.609, 8.67, 5.567], [5.844, 3.1, 6.866], [0.024, 8.908, 8.816], [0.727, 7.261, 6.368], [7.322, 1.73, 5.342], [10.427, 6.648, 11.853], [1.773, 0.864, 13.007], [2.35, 7.386, 10.246], [1.306, 0.767, 5.811], [0.179, 10.134, 6.106], [4.334, 9.332, 12.726], [0.671, 2.4, 7.784], [2.208, 3.325, 12.439], [3.73, 6.478, 6.634], [7.495, 7.1, 5.608], [4.947, 1.194, 9.962], [7.357, 3.101, 6.249], [9.477, 9.754, 16.991], [6.434, 6.594, 17.322], [7.476, 7.126, 24.23], [0.428, 1.58, 17.454], [4.064, 4.144, 16.295], [8.624, 1.877, 24.657], [7.71, 8.377, 18.333], [8.95, 3.628, 22.844], [5.102, 1.822, 21.005], [9.785, 7.19, 19.114], [3.374, 5.373, 24.655], [0.976, 3.624, 22.652], [0.937, 8.876, 24.61], [6.844, 0.598, 20.725], [1.512, 3.663, 20.55], [8.626, 8.875, 24.658], [5.93, 3.726, 20.208], [6.225, 3.629, 22.645], [1.345, 0.262, 20.649], [3.97, 0.718, 19.124], [0.808, 6.883, 20.497], [7.477, 3.627, 24.231], [3.38, 8.88, 24.654], [6.184, 8.878, 24.599], [4.816, 8.879, 23.124], [5.057, 4.905, 18.472], [10.068, 8.877, 23.135], [3.379, 1.877, 24.653], [10.296, 5.018, 20.744], [3.696, 3.627, 22.836], [6.501, 5.654, 12.38], [2.511, 1.915, 20.353], [0.706, 10.429, 18.733], [3.7, 7.127, 22.844], [5.465, 5.808, 15.038], [4.816, 1.879, 23.124], [7.479, 0.125, 24.231], [0.935, 1.878, 24.612], [10.067, 1.878, 23.136], [2.229, 3.625, 24.234], [5.556, 8.634, 17.967], [0.198, 8.887, 20.886], [8.949, 7.13, 22.839], [6.179, 5.378, 24.602], [2.229, 7.127, 24.235], [6.226, 7.125, 22.643], [0.978, 7.13, 22.65], [4.883, 5.188, 21.025], [3.699, 0.129, 22.837], [2.313, 5.532, 20.955], [0.685, 7.234, 15.013], [2.234, 0.126, 24.236], [3.563, 1.907, 14.756], [3.774, 6.17, 19.571], [7.569, 2.395, 20.458], [10.38, 2.044, 20.976], [3.962, 9.848, 17.641], [0.932, 5.381, 24.603], [9.53, 5.05, 15.01], [8.622, 5.379, 24.654], [4.813, 5.376, 23.126], [8.149, 6.245, 18.324], [6.183, 1.88, 24.598], [3.045, 9.91, 20.307], [0.582, 3.167, 18.753], [9.161, 3.243, 19.517], [8.358, 9.952, 20.436], [8.952, 0.127, 22.845], [0.978, 0.126, 22.655], [6.227, 0.126, 22.645], [9.452, 9.228, 19.071], [10.063, 5.38, 23.13], [2.766, 1.982, 17.699], [5.85, 10.335, 19.223], [3.992, 7.102, 17.008], [8.837, 6.997, 16.455], [4.973, 7.85, 12.864], [8.945, 3.751, 15.947], [8.797, 8.548, 14.639], [5.074, 2.51, 18.624], [5.305, 3.499, 13.964], [9.306, 6.597, 13.01], [1.988, 8.593, 16.929], [2.61, 0.627, 14.529], [7.448, 3.32, 15.447], [5.034, 5.804, 16.599], [3.755, 3.416, 17.82], [2.086, 7.282, 19.074], [6.664, 9.277, 16.195], [8.265, 8.767, 16.251], [2.727, 4.352, 18.829], [1.548, 0.388, 15.87], [8.917, 4.454, 17.611], [9.647, 6.856, 14.732], [5.016, 7.685, 19.598], [9.104, 1.695, 18.282], [7.605, 4.817, 19.702]]}, "structure_after_r2SCAN": {"cell_angstrom": [10.5, 10.5, 30.0], "elements": "O O O O Si O Si O O O O O Si O O Si Si Si O Si Si O O O Si O Si O O Si O O O Si O O O O O Si Si O O Si O O O O O Si Si O O O O O O Si Si O Si O O O Si Si O O Si O O Si O O Hf Hf O O O O O O O O O Hf Hf O Hf O Hf Hf Hf Hf O O Hf O Hf O O O O O O O O Hf Hf O Hf Hf Hf O O O Hf O O O O O O Hf O Hf O O O O O O Hf Hf O O O Hf O O O O Hf Hf O O O O O V O O Sr O Sr V O V V O O V O O O V O O O", "tags": "1011000011011110101110010000111011011111000100010111010000001110010100101121121211222112121112222122121112122222112222212112111112122121111222121111111111111111111111111", "positions_angstrom": [[4.824, 6.553, 10.564], [8.443, 6.073, 7.884], [5.778, 3.327, 11.551], [5.418, 10.358, 12.184], [9.724, 2.888, 8.365], [2.887, 0.908, 8.069], [4.263, 3.494, 7.037], [10.034, 6.24, 5.874], [0.917, 9.442, 10.036], [3.072, 9.309, 11.677], [4.219, 4.968, 6.37], [9.694, 6.485, 10.391], [3.557, 1.766, 9.327], [2.826, 4.873, 10.313], [1.029, 5.483, 12.137], [7.697, 0.242, 5.895], [1.507, 1.93, 11.83], [8.454, 5.959, 6.25], [7.556, 1.137, 11.388], [2.447, 4.774, 11.887], [5.045, 6.342, 12.159], [3.634, 6.554, 8.232], [2.22, 6.694, 6.068], [10.382, 1.9, 11.715], [1.938, 1.7, 6.983], [7.77, 4.581, 5.66], [6.352, 8.117, 6.154], [4.83, 7.526, 6.01], [7.492, 5.008, 9.979], [6.142, 0.473, 10.835], [8.398, 3.56, 11.811], [3.028, 2.708, 6.281], [8.918, 8.83, 9.087], [8.9, 5.507, 9.33], [8.655, 2.882, 7.177], [9.072, 2.019, 9.554], [3.676, 9.672, 14.165], [3.75, 5.416, 12.691], [2.365, 1.73, 10.465], [8.848, 2.132, 11.155], [7.491, 9.409, 8.538], [9.236, 10.458, 5.451], [0.541, 7.594, 7.968], [1.786, 8.576, 11.076], [6.641, 9.567, 5.422], [3.904, 3.24, 8.629], [10.012, 4.357, 9.0], [6.636, 9.79, 9.849], [6.643, 8.289, 7.737], [3.435, 6.286, 9.775], [6.981, 4.332, 11.385], [10.12, 2.386, 15.842], [7.672, 0.173, 7.529], [0.673, 8.025, 12.109], [0.144, 10.117, 7.736], [0.609, 8.67, 5.567], [5.844, 3.1, 6.866], [0.024, 8.908, 8.816], [0.727, 7.261, 6.368], [7.322, 1.73, 5.342], [10.412, 6.605, 11.846], [1.76, 0.805, 12.996], [2.314, 7.318, 10.261], [1.306, 0.767, 5.811], [0.179, 10.134, 6.106], [4.329, 9.278, 12.707], [0.671, 2.4, 7.784], [2.195, 3.282, 12.442], [3.73, 6.478, 6.634], [7.495, 7.1, 5.608], [4.933, 1.176, 9.963], [7.357, 3.101, 6.249], [9.373, 9.563, 16.997], [6.346, 6.435, 17.331], [7.441, 6.933, 24.237], [0.38, 1.421, 17.44], [3.963, 4.016, 16.304], [8.589, 1.683, 24.664], [7.632, 8.191, 18.344], [8.915, 3.434, 22.852], [5.044, 1.642, 21.004], [9.721, 6.995, 19.096], [3.338, 5.179, 24.662], [0.941, 3.43, 22.659], [0.902, 8.682, 24.617], [6.776, 0.414, 20.728], [1.446, 3.477, 20.551], [8.59, 8.681, 24.665], [5.872, 3.535, 20.197], [6.189, 3.435, 22.652], [1.248, 0.074, 20.646], [3.891, 0.546, 19.144], [0.734, 6.689, 20.495], [7.441, 3.433, 24.238], [3.344, 8.686, 24.661], [6.148, 8.684, 24.606], [4.78, 8.685, 23.131], [4.997, 4.723, 18.45], [10.032, 8.683, 23.142], [3.343, 1.683, 24.66], [10.232, 4.821, 20.743], [3.66, 3.433, 22.844], [6.478, 5.603, 12.38], [2.431, 1.725, 20.352], [0.618, 10.249, 18.72], [3.665, 6.934, 22.852], [5.372, 5.673, 15.039], [4.78, 1.685, 23.131], [7.444, -0.068, 24.238], [0.899, 1.684, 24.619], [10.032, 1.684, 23.144], [2.194, 3.432, 24.241], [5.471, 8.465, 18.0], [0.115, 8.694, 20.895], [8.913, 6.936, 22.846], [6.144, 5.184, 24.609], [2.194, 6.933, 24.242], [6.191, 6.932, 22.65], [0.943, 6.936, 22.658], [4.824, 4.986, 21.023], [3.664, -0.064, 22.844], [2.244, 5.349, 20.968], [0.599, 7.192, 15.029], [2.198, -0.067, 24.243], [3.506, 1.811, 14.79], [3.707, 5.98, 19.58], [7.505, 2.198, 20.419], [10.328, 1.857, 20.973], [3.872, 9.673, 17.67], [0.896, 5.187, 24.61], [9.552, 4.942, 14.99], [8.586, 5.186, 24.661], [4.777, 5.183, 23.133], [8.074, 6.068, 18.31], [6.148, 1.686, 24.605], [2.958, 9.74, 20.326], [0.515, 3.001, 18.74], [9.092, 3.059, 19.481], [8.302, 9.804, 20.416], [8.916, -0.067, 22.852], [0.942, -0.068, 22.662], [6.191, -0.068, 22.652], [9.379, 9.034, 19.064], [10.028, 5.186, 23.137], [2.712, 1.802, 17.692], [5.768, 10.148, 19.244], [3.89, 6.927, 17.038], [8.731, 6.839, 16.428], [4.967, 7.799, 12.86], [8.934, 3.633, 15.886], [8.669, 8.411, 14.642], [5.01, 2.333, 18.613], [5.254, 3.396, 13.92], [9.283, 6.507, 12.997], [1.903, 8.431, 16.95], [2.569, 0.528, 14.527], [7.443, 3.212, 15.344], [4.944, 5.65, 16.604], [3.691, 3.244, 17.816], [2.017, 7.105, 19.096], [6.555, 9.147, 16.248], [8.144, 8.597, 16.265], [2.662, 4.167, 18.839], [1.498, 0.235, 15.853], [8.848, 4.302, 17.56], [9.578, 6.768, 14.721], [4.943, 7.496, 19.621], [9.05, 1.519, 18.247], [7.54, 4.626, 19.672]]}, "run_times": ["melt and quench of 2 cells with the learned potential PET-MAD, 64 runs (169 atoms): 2,301 to 7,429 s each on 4 vCPUs (AMD EPYC, Intel Xeon).", "r²SCAN relaxation, 128 runs (169 atoms): 111 to 795 s each on 16 vCPUs (AMD EPYC, Intel Xeon).", "HSE06 single point, 4 runs (169 atoms): 723 to 1,147 s each on 16 vCPUs (AMD EPYC, Intel Xeon)."]}